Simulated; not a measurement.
{"material": "amorphous GaNdO₃ on Si", "family": "amorphous insulators on silicon, germanium and other cubic channels", "design": {"channel": "Si", "host": "Nd", "guest": "Ga", "share": 0.5, "nitrogen": 0}, "what": "one periodic stack of amorphous GaNdO₃ and Si(001), with two interfaces", "formula": "Ga23Nd23O85Si88", "method": "A stack is periodic, with two abrupt interfaces on Si(001), and has no native oxide, interlayer, hydrogen or fixed charge. The insulator has just enough extra anions to take the electrons of the faces' cut bonds. The insulator was melted and quenched between the faces by the learned potential PET-MAD, with every mass set to 25 u, under restraints that keep the channel whole, its back bonds free of anions, the anions apart and the film unpolarised. Then r²SCAN relaxed it for up to about eight steps at one k-point, with the channel's inner planes held, and lined up the two sides by the potentials at their atoms. The insulator's edges are medians over 6 cells of the glass alone, which PET-MAD quenched and r²SCAN relaxed. They are from PBE0 with 1/ε∞ of exact exchange, in one snapshot of PET-MAD's zero-point and 300 K vibrations. The channel's edges are HSE06's at r²SCAN's lattice, with the valence edge raised as spin–orbit coupling raises r²SCAN's. The code is our DFT code, but for the channel's lattice and spin–orbit shift and the glass's ε∞, which are VASP's.", "check_against_measurements": {"summary": "This method failed its check, against internal photoemission from one group on 12 channels and photoemission from seven groups on silicon. Between channels, a change in the insulator's conduction edge over the channel's valence edge was 0.68 eV off (root mean square), where 0.5 was allowed and predicting no change gives 0.70. A change of insulator was 0.69 eV off for electrons, against 0.64, and 0.87 for holes, against 0.92. Without silica, both were about twice as far off as predicting no change. Against internal photoemission, the conduction edges of insulators other than silica lay 0.5 eV too low on silicon, on average, and 0.5 eV too high on germanium. Barriers for holes were 0.7 eV too high on average, and Al₂O₃'s and HfO₂'s on silicon 0.9 to 2.3 eV too high. Nine of the alloy channels weren't compared, SiGe among them. The channel's gap, which the barrier for electrons subtracts, is unchecked, as are the density, the permittivity and the bonds.", "properties": {}}, "known_limit": "Where our DFT code holds a lanthanide's 4f shell in the core, it uses pslibrary's PAW files with an added f projector. That projector was set by agreement with VASP, so a repeat in VASP isn't wholly independent.", "caveats": ["The potential feels no long-range field, and it sets where the ions near the interface end up, and so the interface's dipole. Melting eight pairs again in r²SCAN moved their mean barriers by up to 0.7 eV, and the standard errors leave that out.", "A stack has a gap if r²SCAN gives it over 0.3 eV at its one k-point. The others are averaged in, and the mean is unsound if they are the majority.", "The learned potential treated Nd as La. DFT has Nd with its 4f shell in the core, so the edges leave out any 4f levels.", "By our own rule, a cell is partly crystallised if its cations' strongest Bragg peak is over half a perfect crystal's. Glassy ones have 0.15 to 0.4 of it, and some lie between.", "The hybrid's gaps of these glasses can miss those of real films by about 2 eV either way. Silica's is 9.9 eV against a measured 8.9 (Afanas'ev and Stesmans, 2000)."], "this_stack": {"electron_barrier_ev": 1.317, "hole_barrier_ev": 2.727, "r2scan_gap_at_one_k_point_ev": 1.176}, "mean_of_all_stacks": {"electron_barrier_ev": 1.195, "hole_barrier_ev": 2.85, "percent_with_a_gap": 80.0}, "partly_crystallised": false, "strongest_bragg_peak_of_the_cations": 0.276, "mean_atom_of_the_channel_faces": {"bonds_to_insulator_anions": 2.0, "bonds_to_insulator_cations": 0.0, "bonds_along_the_face": 0.0, "share_with_under_four_bonds": 0.0}, "largest_force_left_ev_angstrom": 0.111, "quench_ps": 13.8, "structure_from_learned_potential": {"lattice_angstrom": [[10.88, 0.0, 0.0], [0.0, 10.88, 0.0], [0.0, 0.0, 32.348]], "sites_fractional": [["Si", 0.9734, 0.9782, 0.4203], ["Si", 0.2709, 0.2683, 0.4214], ["Si", 0.0142, 0.5253, 0.4212], ["Si", 0.2267, 0.7273, 0.4214], ["Si", 0.5166, 0.0134, 0.4173], ["Si", 0.7227, 0.226, 0.4169], ["Si", 0.4825, 0.4713, 0.4219], ["Si", 0.7678, 0.7708, 0.4242], ["Si", 0.1238, 0.3766, 0.3805], ["Si", 0.3719, 0.1243, 0.3782], ["Si", 0.1214, 0.8725, 0.3797], ["Si", 0.3742, 0.6201, 0.381], ["Si", 0.6198, 0.3715, 0.377], ["Si", 0.8706, 0.1201, 0.3775], ["Si", 0.6275, 0.8707, 0.3785], ["Si", 0.871, 0.6284, 0.38], ["Si", 0.9999, 0.2497, 0.3376], ["Si", 0.2468, 0.9978, 0.3372], ["Si", 0.9974, 0.7491, 0.3366], ["Si", 0.249, 0.499, 0.337], ["Si", 0.4966, 0.2473, 0.3353], ["Si", 0.7477, 0.9968, 0.3353], ["Si", 0.498, 0.7465, 0.3377], ["Si", 0.749, 0.5001, 0.3375], ["Si", 0.125, 0.125, 0.2943], ["Si", 0.375, 0.375, 0.2943], ["Si", 0.125, 0.625, 0.2943], ["Si", 0.375, 0.875, 0.2943], ["Si", 0.625, 0.125, 0.2943], ["Si", 0.875, 0.375, 0.2943], ["Si", 0.625, 0.625, 0.2943], ["Si", 0.875, 0.875, 0.2943], ["Si", 0.0, 0.0, 0.2523], ["Si", 0.25, 0.25, 0.2523], ["Si", 0.0, 0.5, 0.2523], ["Si", 0.25, 0.75, 0.2523], ["Si", 0.5, 0.0, 0.2523], ["Si", 0.75, 0.25, 0.2523], ["Si", 0.5, 0.5, 0.2523], ["Si", 0.75, 0.75, 0.2523], ["Si", 0.125, 0.375, 0.2102], ["Si", 0.375, 0.125, 0.2102], ["Si", 0.125, 0.875, 0.2102], ["Si", 0.375, 0.625, 0.2102], ["Si", 0.625, 0.375, 0.2102], ["Si", 0.875, 0.125, 0.2102], ["Si", 0.625, 0.875, 0.2102], ["Si", 0.875, 0.625, 0.2102], ["Si", 0.0, 0.25, 0.1682], ["Si", 0.25, 0.0, 0.1682], ["Si", 0.0, 0.75, 0.1682], ["Si", 0.25, 0.5, 0.1682], ["Si", 0.5, 0.25, 0.1682], ["Si", 0.75, 0.0, 0.1682], ["Si", 0.5, 0.75, 0.1682], ["Si", 0.75, 0.5, 0.1682], ["Si", 0.125, 0.125, 0.1261], ["Si", 0.375, 0.375, 0.1261], ["Si", 0.125, 0.625, 0.1261], ["Si", 0.375, 0.875, 0.1261], ["Si", 0.625, 0.125, 0.1261], ["Si", 0.875, 0.375, 0.1261], ["Si", 0.625, 0.625, 0.1261], ["Si", 0.875, 0.875, 0.1261], ["Si", 0.0053, 0.0002, 0.0838], ["Si", 0.2452, 0.2493, 0.0839], ["Si", 1.0, 0.5009, 0.082], ["Si", 0.252, 0.7475, 0.0827], ["Si", 0.503, 0.9974, 0.0852], ["Si", 0.7515, 0.2478, 0.0852], ["Si", 0.505, 0.499, 0.0829], ["Si", 0.7488, 0.7477, 0.0828], ["Si", 0.1234, 0.3725, 0.0389], ["Si", 0.3706, 0.1156, 0.0455], ["Si", 0.1287, 0.875, 0.0403], ["Si", 0.3829, 0.6262, 0.0397], ["Si", 0.6291, 0.3657, 0.0416], ["Si", 0.8799, 0.1289, 0.0434], ["Si", 0.6262, 0.8777, 0.0411], ["Si", 0.87, 0.6218, 0.0386], ["Si", 0.9752, 0.2662, 0.9969], ["Si", 0.2758, 0.9798, 0.9984], ["Si", 0.9747, 0.7774, 0.0015], ["Si", 0.2816, 0.4721, 0.0019], ["Si", 0.4822, 0.2478, 0.0045], ["Si", 0.7711, 0.9929, 0.0018], ["Si", 0.4891, 0.7718, 0.9965], ["Si", 0.7627, 0.4726, 0.9968], ["Ga", 0.5914, 0.4154, 0.8458], ["O", 0.8751, 0.8729, 0.4375], ["Nd", 0.7189, 0.0171, 0.8194], ["O", 0.3872, 0.364, 0.9933], ["Ga", 0.2946, 0.5591, 0.694], ["O", 0.1866, 0.8868, 0.7758], ["O", 0.269, 0.1067, 0.803], ["O", 0.3954, 0.6404, 0.5569], ["O", 0.9269, 0.1438, 0.6594], ["O", 0.6128, 0.2896, 0.5335], ["O", 0.9288, 0.9701, 0.7895], ["Ga", 0.2675, 0.5674, 0.5905], ["O", 0.479, 0.3265, 0.6249], ["Ga", 0.502, 0.1044, 0.7257], ["O", 0.1303, 0.3424, 0.8084], ["O", 0.952, 0.4701, 0.4622], ["O", 0.1697, 0.6972, 0.6081], ["Nd", 0.8832, 0.6071, 0.8351], ["Nd", 0.9222, 0.6036, 0.7005], ["O", 0.526, 0.5491, 0.8826], ["O", 0.006, 0.2005, 0.9526], ["Nd", 0.878, 0.0523, 0.7206], ["O", 0.8032, 0.0681, 0.5275], ["O", 0.7116, 0.7318, 0.4686], ["Nd", 0.5803, 0.6775, 0.7694], ["O", 0.0071, 0.4627, 0.8808], ["Ga", 0.1533, 0.8413, 0.5823], ["O", 0.5563, 0.7447, 0.9518], ["O", 0.9386, 0.4161, 0.6211], ["O", 0.8727, 0.8322, 0.7135], ["O", 0.8287, 0.186, 0.7728], ["O", 0.4147, 0.2457, 0.7107], ["O", 0.1831, 0.433, 0.5721], ["O", 0.8852, 0.3351, 0.534], ["O", 0.9473, 0.3544, 0.7048], ["O", 0.1116, 0.1413, 0.7321], ["O", 0.7829, 0.6222, 0.6478], ["O", 0.2094, 0.2079, 0.4618], ["O", 0.3781, 0.3681, 0.4341], ["Ga", 0.8496, 0.1936, 0.5625], ["O", 0.6116, 0.3061, 0.8905], ["O", 0.7746, 0.5636, 0.7476], ["O", 0.0774, 0.8869, 0.5353], ["O", 0.087, 0.0241, 0.881], ["Nd", 0.3019, 0.8699, 0.6631], ["O", 0.1846, 0.2839, 0.6508], ["O", 0.2118, 0.7049, 0.707], ["O", 0.5502, 0.4753, 0.7931], ["O", 0.5017, 0.1887, 0.9591], ["Nd", 0.1365, 0.6309, 0.911], ["O", 0.5069, 0.806, 0.6356], ["O", 0.0256, 0.0423, 0.4617], ["O", 0.6191, 0.1207, 0.4323], ["Ga", 0.9912, 0.0457, 0.6178], ["O", 0.557, 0.0683, 0.5859], ["O", 0.2759, 0.6224, 0.7954], ["O", 0.7636, 0.4231, 0.8363], ["O", 0.698, 0.9405, 0.8819], ["Nd", 0.4069, 0.3532, 0.9133], ["O", 0.7524, 0.2184, 0.6094], ["O", 0.2841, 0.7846, 0.4635], ["Nd", 0.0214, 0.1549, 0.8147], ["O", 0.7802, 0.6862, 0.8941], ["Nd", 0.723, 0.361, 0.7551], ["Ga", 0.2369, 0.0366, 0.7523], ["Ga", 0.4643, 0.7774, 0.5814], ["Ga", 0.3604, 0.2448, 0.6561], ["O", 0.8624, 0.943, 0.6007], ["O", 0.3036, 0.7457, 0.8879], ["O", 0.352, 0.0825, 0.6385], ["Ga", 0.6409, 0.6311, 0.9181], ["Nd", 0.6693, 0.9673, 0.6336], ["O", 0.0215, 0.7449, 0.9557], ["Nd", 0.5867, 0.0915, 0.5136], ["Nd", 0.2469, 0.9073, 0.8487], ["O", 0.1214, 0.6255, 0.4333], ["O", 0.2534, 0.5078, 0.9549], ["O", 0.0197, 0.1806, 0.5811], ["Nd", 0.5725, 0.5203, 0.6548], ["O", 0.7604, 0.7831, 0.8006], ["O", 0.4698, 0.9578, 0.4615], ["O", 0.3861, 0.8807, 0.9831], ["Ga", 0.1076, 0.298, 0.7036], ["Ga", 0.8281, 0.5435, 0.5997], ["O", 0.0098, 0.6821, 0.7706], ["O", 0.1206, 0.9451, 0.628], ["Nd", 0.2287, 0.9927, 0.4899], ["Ga", 0.4247, 0.1457, 0.8234], ["Ga", 0.3866, 0.0545, 0.5845], ["O", 0.199, 0.4381, 0.7196], ["O", 0.4509, 0.5624, 0.7183], ["Ga", 0.8995, 0.8141, 0.7695], ["O", 0.0207, 0.7582, 0.8649], ["O", 0.8713, 0.8837, 0.9881], ["Ga", 0.1486, 0.3884, 0.8617], ["O", 0.4795, 0.7476, 0.8227], ["O", 0.546, 0.5258, 0.4633], ["Nd", 0.5429, 0.9917, 0.9252], ["O", 0.6455, 0.0545, 0.6998], ["O", 0.4305, 0.3081, 0.8371], ["O", 0.3564, 0.0994, 0.5319], ["O", 0.3269, 0.8888, 0.5802], ["Nd", 0.9909, 0.2634, 0.4789], ["O", 0.5433, 0.1206, 0.7821], ["O", 0.2367, 0.0458, 0.9557], ["O", 0.7082, 0.3677, 0.6815], ["Nd", 0.7356, 0.4643, 0.509], ["Ga", 0.0883, 0.3352, 0.6034], ["Nd", 0.8935, 0.882, 0.9049], ["Ga", 0.8473, 0.3038, 0.656], ["Nd", 0.8588, 0.8462, 0.5341], ["O", 0.6937, 0.5068, 0.9539], ["Ga", 0.1773, 0.7203, 0.764], ["O", 0.7781, 0.283, 0.4586], ["O", 0.5806, 0.8306, 0.543], ["O", 0.8579, 0.1447, 0.8602], ["Nd", 0.8172, 0.3073, 0.9008], ["Nd", 0.4915, 0.7284, 0.4875], ["O", 0.2081, 0.2629, 0.8961], ["Ga", 0.3867, 0.6389, 0.8527], ["O", 0.3718, 0.9878, 0.7215], ["O", 0.4317, 0.0354, 0.866], ["O", 0.7301, 0.049, 0.9582], ["O", 0.3493, 0.5477, 0.6409], ["Ga", 0.1329, 0.132, 0.9218], ["O", 0.2853, 0.4946, 0.8665], ["O", 0.87, 0.3702, 0.9813], ["O", 0.8442, 0.6321, 0.5519], ["Ga", 0.6099, 0.3013, 0.5902], ["O", 0.6749, 0.4663, 0.5882], ["Nd", 0.3277, 0.4177, 0.7803]]}, "structure_after_r2scan": {"lattice_angstrom": [[10.88, 0.0, 0.0], [0.0, 10.88, 0.0], [0.0, 0.0, 32.348]], "sites_fractional": [["Si", 0.9738, 0.9782, 0.4217], ["Si", 0.271, 0.2727, 0.4221], ["Si", 0.0173, 0.529, 0.4217], ["Si", 0.2278, 0.7307, 0.4227], ["Si", 0.5176, 0.0174, 0.4175], ["Si", 0.7219, 0.2296, 0.4169], ["Si", 0.4816, 0.4753, 0.4241], ["Si", 0.7681, 0.7728, 0.4247], ["Si", 0.1256, 0.3805, 0.3805], ["Si", 0.372, 0.1279, 0.3789], ["Si", 0.1218, 0.8742, 0.3804], ["Si", 0.3745, 0.6231, 0.3819], ["Si", 0.6181, 0.3757, 0.3779], ["Si", 0.8715, 0.1214, 0.3783], ["Si", 0.6283, 0.8738, 0.3789], ["Si", 0.8723, 0.6305, 0.3807], ["Si", 0.0012, 0.251, 0.3379], ["Si", 0.2478, 0.9992, 0.3375], ["Si", 0.9981, 0.7503, 0.3367], ["Si", 0.2512, 0.5012, 0.337], ["Si", 0.4977, 0.2492, 0.3355], ["Si", 0.7492, 0.9982, 0.3353], ["Si", 0.4989, 0.7479, 0.3379], ["Si", 0.75, 0.5013, 0.3377], ["Si", 0.125, 0.125, 0.2943], ["Si", 0.375, 0.375, 0.2943], ["Si", 0.125, 0.625, 0.2943], ["Si", 0.375, 0.875, 0.2943], ["Si", 0.625, 0.125, 0.2943], ["Si", 0.875, 0.375, 0.2943], ["Si", 0.625, 0.625, 0.2943], ["Si", 0.875, 0.875, 0.2943], ["Si", 0.0, 0.0, 0.2523], ["Si", 0.25, 0.25, 0.2523], ["Si", 0.0, 0.5, 0.2523], ["Si", 0.25, 0.75, 0.2523], ["Si", 0.5, 0.0, 0.2523], ["Si", 0.75, 0.25, 0.2523], ["Si", 0.5, 0.5, 0.2523], ["Si", 0.75, 0.75, 0.2523], ["Si", 0.125, 0.375, 0.2102], ["Si", 0.375, 0.125, 0.2102], ["Si", 0.125, 0.875, 0.2102], ["Si", 0.375, 0.625, 0.2102], ["Si", 0.625, 0.375, 0.2102], ["Si", 0.875, 0.125, 0.2102], ["Si", 0.625, 0.875, 0.2102], ["Si", 0.875, 0.625, 0.2102], ["Si", 0.0, 0.25, 0.1682], ["Si", 0.25, 0.0, 0.1682], ["Si", 0.0, 0.75, 0.1682], ["Si", 0.25, 0.5, 0.1682], ["Si", 0.5, 0.25, 0.1682], ["Si", 0.75, 0.0, 0.1682], ["Si", 0.5, 0.75, 0.1682], ["Si", 0.75, 0.5, 0.1682], ["Si", 0.125, 0.125, 0.1261], ["Si", 0.375, 0.375, 0.1261], ["Si", 0.125, 0.625, 0.1261], ["Si", 0.375, 0.875, 0.1261], ["Si", 0.625, 0.125, 0.1261], ["Si", 0.875, 0.375, 0.1261], ["Si", 0.625, 0.625, 0.1261], ["Si", 0.875, 0.875, 0.1261], ["Si", 0.0052, 0.0011, 0.0836], ["Si", 0.2446, 0.2506, 0.0836], ["Si", 0.0006, 0.5004, 0.0821], ["Si", 0.2526, 0.7476, 0.0826], ["Si", 0.5015, 0.999, 0.085], ["Si", 0.7504, 0.2486, 0.0844], ["Si", 0.504, 0.4992, 0.0823], ["Si", 0.7491, 0.7472, 0.0835], ["Si", 0.1235, 0.3743, 0.0378], ["Si", 0.3703, 0.1192, 0.0448], ["Si", 0.1294, 0.8752, 0.0404], ["Si", 0.3826, 0.6278, 0.0385], ["Si", 0.6251, 0.3649, 0.0402], ["Si", 0.8794, 0.129, 0.0426], ["Si", 0.6257, 0.8765, 0.0421], ["Si", 0.8709, 0.6224, 0.0394], ["Si", 0.9715, 0.2706, 0.9961], ["Si", 0.2731, 0.9847, 0.9984], ["Si", 0.9773, 0.7748, 0.0014], ["Si", 0.2802, 0.4757, 0.9998], ["Si", 0.4777, 0.2488, 0.0012], ["Si", 0.7702, 0.9882, 0.0028], ["Si", 0.4881, 0.7789, 0.9958], ["Si", 0.7602, 0.4771, 0.9978], ["Ga", 0.6017, 0.4265, 0.8471], ["O", 0.8747, 0.8746, 0.4398], ["Nd", 0.7387, 0.031, 0.8184], ["O", 0.3853, 0.3674, 0.9895], ["Ga", 0.3269, 0.5718, 0.6952], ["O", 0.196, 0.8936, 0.7764], ["O", 0.27, 0.1125, 0.8033], ["O", 0.4174, 0.6615, 0.5568], ["O", 0.9376, 0.1543, 0.662], ["O", 0.6209, 0.2954, 0.531], ["O", 0.944, 0.9861, 0.7881], ["Ga", 0.293, 0.5826, 0.5919], ["O", 0.4962, 0.3332, 0.6269], ["Ga", 0.5127, 0.1051, 0.7276], ["O", 0.1408, 0.3532, 0.8085], ["O", 0.9533, 0.4695, 0.4618], ["O", 0.1981, 0.7136, 0.6101], ["Nd", 0.8876, 0.6241, 0.8343], ["Nd", 0.9293, 0.6128, 0.7034], ["O", 0.5258, 0.5513, 0.8845], ["O", 0.0011, 0.2135, 0.9503], ["Nd", 0.8813, 0.0563, 0.7201], ["O", 0.8058, 0.0726, 0.5289], ["O", 0.7085, 0.7304, 0.4683], ["Nd", 0.6007, 0.6764, 0.7704], ["O", 0.0147, 0.4812, 0.8795], ["Ga", 0.1656, 0.8528, 0.5827], ["O", 0.5552, 0.7573, 0.9503], ["O", 0.9502, 0.4212, 0.6187], ["O", 0.8989, 0.8391, 0.7144], ["O", 0.8401, 0.1989, 0.7698], ["O", 0.4325, 0.2496, 0.7124], ["O", 0.2049, 0.4481, 0.5759], ["O", 0.897, 0.3356, 0.5322], ["O", 0.9735, 0.3839, 0.7026], ["O", 0.1211, 0.1565, 0.733], ["O", 0.7932, 0.6152, 0.6496], ["O", 0.205, 0.2098, 0.4615], ["O", 0.3773, 0.3716, 0.4367], ["Ga", 0.862, 0.1993, 0.5628], ["O", 0.6213, 0.318, 0.8911], ["O", 0.7937, 0.5707, 0.7537], ["O", 0.0851, 0.8969, 0.5363], ["O", 0.0823, 0.0441, 0.8793], ["Nd", 0.3186, 0.8819, 0.6607], ["O", 0.2007, 0.2955, 0.6515], ["O", 0.242, 0.717, 0.7072], ["O", 0.5605, 0.4706, 0.793], ["O", 0.4936, 0.188, 0.9558], ["Nd", 0.1427, 0.6426, 0.9084], ["O", 0.5231, 0.8451, 0.6331], ["O", 0.0287, 0.0423, 0.4629], ["O", 0.6198, 0.1243, 0.4338], ["Ga", 0.0032, 0.056, 0.6199], ["O", 0.56, 0.1035, 0.5846], ["O", 0.3022, 0.632, 0.7939], ["O", 0.7727, 0.4442, 0.8382], ["O", 0.7059, 0.9585, 0.8804], ["Nd", 0.4122, 0.3628, 0.911], ["O", 0.7634, 0.2236, 0.6097], ["O", 0.2887, 0.7915, 0.4641], ["Nd", 0.0279, 0.1718, 0.8116], ["O", 0.7805, 0.6954, 0.8939], ["Nd", 0.7313, 0.3711, 0.7567], ["Ga", 0.2432, 0.0446, 0.7519], ["Ga", 0.4803, 0.8043, 0.5799], ["Ga", 0.3747, 0.2529, 0.6577], ["O", 0.8709, 0.9561, 0.6027], ["O", 0.3014, 0.7583, 0.8827], ["O", 0.3616, 0.094, 0.6378], ["Ga", 0.6402, 0.6384, 0.9176], ["Nd", 0.6776, 0.0047, 0.6315], ["O", 0.0234, 0.7411, 0.9555], ["Nd", 0.5923, 0.0931, 0.5123], ["Nd", 0.2293, 0.9242, 0.849], ["O", 0.1226, 0.6297, 0.4361], ["O", 0.2501, 0.5184, 0.9536], ["O", 0.0317, 0.1892, 0.5833], ["Nd", 0.593, 0.5141, 0.6541], ["O", 0.7801, 0.7987, 0.7995], ["O", 0.4718, 0.9614, 0.4618], ["O", 0.3876, 0.8904, 0.9823], ["Ga", 0.1278, 0.3138, 0.7043], ["Ga", 0.8377, 0.5492, 0.5989], ["O", 0.0301, 0.6886, 0.7719], ["O", 0.131, 0.9524, 0.6292], ["Nd", 0.233, 0.9981, 0.489], ["Ga", 0.4269, 0.1444, 0.825], ["Ga", 0.3899, 0.0741, 0.5828], ["O", 0.2344, 0.4453, 0.7203], ["O", 0.4874, 0.5769, 0.7166], ["Ga", 0.9254, 0.8264, 0.7705], ["O", 0.0228, 0.7737, 0.8652], ["O", 0.873, 0.8814, 0.9879], ["Ga", 0.1543, 0.3982, 0.8621], ["O", 0.5143, 0.7382, 0.8264], ["O", 0.5451, 0.5319, 0.4654], ["Nd", 0.5438, 0.992, 0.923], ["O", 0.6588, 0.0555, 0.7017], ["O", 0.4332, 0.3073, 0.8381], ["O", 0.3643, 0.1067, 0.529], ["O", 0.3357, 0.9066, 0.5795], ["Nd", 0.9875, 0.263, 0.4753], ["O", 0.5512, 0.1121, 0.785], ["O", 0.2229, 0.0495, 0.957], ["O", 0.7262, 0.3677, 0.6853], ["Nd", 0.7413, 0.4638, 0.5088], ["Ga", 0.1039, 0.3469, 0.6036], ["Nd", 0.8876, 0.8782, 0.9073], ["Ga", 0.8665, 0.3163, 0.6574], ["Nd", 0.8703, 0.8594, 0.5363], ["O", 0.6949, 0.5204, 0.9554], ["Ga", 0.198, 0.7281, 0.763], ["O", 0.7782, 0.2886, 0.4582], ["O", 0.5874, 0.8622, 0.5395], ["O", 0.8646, 0.1738, 0.8558], ["Nd", 0.8288, 0.3281, 0.8985], ["Nd", 0.4965, 0.7372, 0.4881], ["O", 0.2124, 0.2766, 0.8981], ["Ga", 0.3914, 0.6514, 0.8501], ["O", 0.3774, 0.995, 0.7207], ["O", 0.4177, 0.0356, 0.868], ["O", 0.7227, 0.0399, 0.9596], ["O", 0.3796, 0.5661, 0.6413], ["Ga", 0.1322, 0.1447, 0.9213], ["O", 0.2904, 0.5044, 0.8653], ["O", 0.8661, 0.375, 0.9814], ["O", 0.8474, 0.6451, 0.5527], ["Ga", 0.6161, 0.2978, 0.5878], ["O", 0.6878, 0.4662, 0.5865], ["Nd", 0.3377, 0.4237, 0.7838]]}, "definitions": "The barrier for holes is the channel's valence edge less the insulator's, and that for electrons is the insulator's conduction edge less the channel's. By our own rule, the glass's valence edge passes over one filled level for every 20 anions, which in oxides usually puts it 0.2 to 0.7 eV under the highest, and with nitrogen can put it further. Its conduction edge passes over up to as many empty levels that are spread over fewer than ten atoms.", "run_times": ["r²SCAN and HSE06 on the channel's crystal in our DFT code (8 atoms): 26 s on 16 vCPUs (Intel Xeon).", "melt, quench and vibrations of the glass with PET-MAD, 6 runs (105 atoms): 993 to 2,172 s each on 4 vCPUs (AMD EPYC, Intel Xeon).", "r²SCAN relaxation of the glass in our DFT code, 6 runs (105 atoms): 308 to 794 s each on 16 vCPUs (AMD EPYC, Intel Xeon).", "levels of the glass in our DFT code, once with HSE06 and twice with dielectric-dependent PBE0, 6 runs (105 atoms): 303 to 572 s each on 16 vCPUs (AMD EPYC, Intel Xeon).", "melt and quench of the insulator on the channel with PET-MAD, 10 runs (219 atoms): 493 to 1,803 s each on 16 vCPUs (AMD EPYC, Intel Xeon).", "r²SCAN relaxation of the stack in our DFT code, 10 runs (219 atoms): 179 to 443 s each on 16 vCPUs (Intel Xeon)."]}